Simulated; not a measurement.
{"formula": "NaHf2VF11", "space_group": "C2/m", "property": "effective masses", "method": {"name": "r²SCAN+U without spin–orbit coupling or phonons, as the bare bands' conductivity masses, averaged over each edge's carriers at 300 K", "program": "The DFT code and BoltzTraP2 26.3.1"}, "notes": ["A carrier's mass is the harmonic mean over directions.", "The distance to the next band is the least at one k-point, among the states within 0.1 eV of the edge.", "The moments are held in their order, which a real crystal may have lost at 300 K. Another order, even of nearly the same energy, can halve or double a heavy mass.", "Values are capped at 50 mₑ. A heavier mass is only rough, and the interpolation's noise can make it far too light.", "These masses can depend strongly on the U, and with the same U two codes differed by a quarter in one of our tests. Real carriers in such a crystal may hop as small polarons, which are left out.", "The remaining notes are on the crystal's structure and ground state.", "In our tests on five chlorides and bromides, the gap in r²SCAN with a U was up to 1.5 eV too narrow. We have tested no fluoride, whose gap may be several eV too narrow.", "r²SCAN+U can choose the wrong magnetic order, or give one to a crystal that really has none."], "caution": "Some of these results are doubtful; see the notes after them.", "values": {"electron_mass_mₑ": 6.3, "electron_masses_by_direction_mₑ": {"along c": 2.2, "normal to the bc plane": "over 50", "along b": "over 50"}, "electron_density_of_states_mass_mₑ": 13, "effective_density_of_conduction_states_at_300_K_per_cm3": 1.1e+21, "distance_to_the_next_conduction_band_of_its_spin_eV": 0.0, "hole_mass_mₑ": "over 50", "hole_masses_by_direction_mₑ": {"along b": "over 50", "at 7° from a": "over 50", "at 7° from the normal to the ab plane": "over 50"}, "hole_density_of_states_mass_mₑ": 31, "effective_density_of_valence_states_at_300_K_per_cm3": 4.4e+21, "distance_to_the_next_valence_band_of_its_spin_eV": 0.0}, "structure": {"cell": {"a": 9.158, "b": 6.755, "c": 7.754, "beta": 116.2}, "sites": [["Na", "2a", 0, 0, 0], ["Hf", "4i", 0.4967, 0, 0.7664], ["V", "2c", 0, 0, 0.5], ["F", "2d", 0, 0.5, 0.5], ["F", "4g", 0, 0.3303, 0], ["F", "4i", 0.2523, 0, 0.649], ["F", "4i", 0.2661, 0, 0.1072], ["F", "8j", 0.0127, 0.2078, 0.3072]], "relaxed_in": "r²SCAN+U (U = 1 eV on V)", "starting_structure": "a measured one from the Crystallography Open Database"}, "ground_state": {"method": "r²SCAN+U", "program": "dft", "energy_above_hull_meV_per_atom": 0, "magnetic_order": "antiferromagnetic"}, "notes_on_the_results": {"notes": ["Electrons: 2.19 mₑ along c, 83 normal to the bc plane and 260 along b, with a harmonic mean of 6.34. Their density-of-states mass, with all bands and valleys, is 12.7 mₑ. At the edge's own wavevector, the next band of its spin lies 0.20 eV higher. Among the states within 0.1 eV of the edge, that vertical distance falls to zero.", "Holes: 64 mₑ along b, 910 at 7° from a and 2100 at 7° from the normal to the ab plane, with a harmonic mean of 180. Their density-of-states mass, with all bands and valleys, is 31.5 mₑ. At the edge's own wavevector, the next band of its spin lies 0.04 eV lower. Among the states within 0.1 eV of the edge, that vertical distance falls to zero.", "The magnetic cell is twice as large as the crystal's primitive cell. That folds the bands, so the next band can be the same one, brought from another wavevector."], "on_the_method": {"known_error": "We have no test on magnets or on bands as narrow as its electrons' and holes', whose masses depend strongly on the functional and the U, and whose real carriers often hop as small polarons."}}, "run_times": {"this_property": ["r²SCAN+U single point with band energies, 6 runs (30 atoms, 96 k-points, spin-polarised): from 47 s (bands at 37 k-points) to 2.2 min (bands at 320 k-points) on 16 vCPUs (AMD EPYC), summing to 9.6 min.", "BoltzTraP2, band interpolation and Boltzmann transport (30 atoms, 16 bands, 619 irreducible k-points): 27 s on 4 vCPUs (AMD EPYC).", "Together these used 2.6 vCPU-hours."]}}